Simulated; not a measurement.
{"formula": "Na3PS4", "space_group": "P-42_1c", "property": "a first look at the phonon spectrum and its stability", "method": {"name": "harmonic phonons in a learned potential, starting from the crystal as relaxed in r²SCAN", "program": "the learned potential PET-MAD", "settings": {"potential": "PET-MAD"}, "run_in": "PET-MAD", "by_quantity": ["standard entropy: PET-MAD, harmonic, on a structure that the potential relaxed and DFT didn't, at 298 K", "heat capacity: PET-MAD, harmonic, at constant volume, on a structure that the potential relaxed and DFT didn't, at 298 K", "highest phonon at Γ without LO–TO splitting: PET-MAD, harmonic, on a structure that the potential relaxed and DFT didn't"], "in_general": "The potential, and not DFT, relaxes the crystal. Force constants come from moving each atom in a supercell. A potential has no electric fields or spins, so the LO–TO splitting is missing. In PET-MAD, 14 of 217 non-magnetic crystals known at room temperature have imaginary modes, and nine in ten of the stable ones' entropies lie within 8% of measured ones (CRC Handbook; Robie and Hemingway, 1995). The potential gives the forces, and no DFT is run. Our own scripts relax the crystal, and find the force constants and frequencies at the calculated wavevectors. phonopy interpolates, and the scripts sum over its modes."}, "notes": ["Harmonic phonons in the learned potential PET-MAD, which learned r²SCAN, from moving each atom in a supercell at least 19 Å across. The potential itself relaxed the crystal, to 21.31 Å³ per atom, and every value here is for that structure, which DFT didn't relax. The potential has no electric fields, so a polar insulator's LO–TO splitting is missing, and the top of its spectrum may be too low.", "Dispersion: every mode's frequency in cm⁻¹ along three lines from Γ, in the reciprocal axes of the conventional cell, up to the wave that doubles the primitive cell. A point with * is interpolated."], "caution": "Some of these results are doubtful; see the notes after them.", "values": {"has_no_imaginary_phonon_by_a_learned_potential": true, "lowest_optical_phonon_at_Γ_(negative_if_imaginary)_by_a_learned_potential_in_cm⁻¹": 25, "highest_phonon_at_Γ_without_the_LO_shift_by_a_learned_potential_in_cm⁻¹": 546, "lowest_phonon_among_the_waves_that_double_the_cell_(negative_if_imaginary)_by_a_learned_potential_in_cm⁻¹": 30, "most_imaginary_phonon_(negative_or_0_if_there_is_none)_by_a_learned_potential_in_cm⁻¹": 0, "top_of_the_phonon_spectrum_by_a_learned_potential_in_cm⁻¹": 552, "mean_phonon_frequency_by_a_learned_potential_in_cm⁻¹": 215, "ratio_of_the_lowest_phonon_gap's_upper_edge_to_its_lower_(1_if_there_is_no_gap)_by_a_learned_potential": 1.08, "zero-point_energy_by_a_learned_potential_in_meV_per_atom": 39.9, "vibrational_entropy_at_298_K_by_a_learned_potential_in_J/(K·mol_of_atoms)": 31.1, "harmonic_heat_capacity_at_298_K_by_a_learned_potential_in_J/(K·mol_of_atoms)": 22.3}, "structure": {"cell": {"a": 6.925, "c": 7.114}, "sites": [["Na", "2a", 0, 0, 0], ["Na", "4d", 0, 0.5, 0.0844], ["P", "2b", 0, 0, 0.5], ["S", "8e", 0.151, 0.1914, 0.3349]], "relaxed_in": "r²SCAN", "starting_structure": "a measured one from the Crystallography Open Database"}, "notes_on_the_results": {"notes": ["Stability: no mode is imaginary at the wavevectors that were calculated. Between them the interpolation dips to 5i cm⁻¹ in a few modes, which is probably its own error. A weak instability to a uniform strain can be missed.", "At Γ the optical modes are at 25 (×2), 76 (×2), 80, 98, 98 (×2), 100, 118 (×2), 125, 128 (×2), 144, 155 (×2), 157, 158 (×2), 168, 174, 175, 197 (×2), 199 (×2), 207, 211, 226, 227, 264, 265, 278 (×2), 279 (×2), 403, 407, 516, 518 (×2), 544 and 546 (×2) cm⁻¹. The whole spectrum's top is 552 cm⁻¹.", "On the zone's boundary, where a wave doubles the cell, the lowest mode at each point is 30 cm⁻¹ at Z, 35 cm⁻¹ at X, 41 cm⁻¹ at M, 48 cm⁻¹ at R and 64 cm⁻¹ at A. The softest has 65% of its kinetic energy on Na and 32% on S, and moves the atoms mostly perpendicular to c. Na moves furthest.", "Branches, with each element's share of their kinetic energy: 34 from 0 to 243 cm⁻¹ (52% Na, 43% S); 6 from 264 to 285 cm⁻¹ (86% S, 10% P); 2 from 403 to 408 cm⁻¹ (100% S); 6 from 516 to 552 cm⁻¹ (64% P, 35% S). The widest gap between them spans 118 cm⁻¹. The lowest gap runs from 243 to 264 cm⁻¹, and the frequency of its upper edge is 1.08 times that of its lower edge.", "The mean frequency is 215 cm⁻¹. By element it is 138 for Na, 399 for P and 226 for S. At 298 K the root-mean-square displacement along one axis, averaged over all directions, is 0.205 Å for Na, 0.119 Å for P and 0.145 Å for S. No displacement here counts as a value, and each may be far off, since they rest on the longest waves, which the interpolation makes too soft.", "The zero-point energy is 39.9 meV per atom, and the vibrational free energy, with it, is −10 meV per atom at 298 K, −135 at 600 K and −360 at 1000 K. At 298 K the entropy is 31.1 and the heat capacity at constant volume 22.3 J/(K·mol of atoms), which is 89% of 3R. These leave out anharmonicity, thermal expansion and any part of the electrons or spins.", "Along (ζ, 0, 0), ζ = 0: 0 (×3), 25 (×2), 76 (×2), 80, 98, 98 (×2), 100, 118 (×2), 125, 128 (×2), 144, 155 (×2), 157, 158 (×2), 168, 174, 175, 197 (×2), 199 (×2), 207, 211, 226, 227, 264, 265, 278 (×2), 279 (×2), 403, 407, 516, 518 (×2), 544, 546 (×2); ζ = 1/4*: 26, 29, 29, 52, 54, 69, 79, 91, 93, 96, 102, 106, 113, 118, 128, 130, 133, 135, 148, 153, 158, 158, 166, 171, 173, 176, 187, 189, 198, 198, 210, 212, 234, 236, 264, 265, 277, 278, 281, 283, 404, 407, 521, 523, 532, 539, 541, 550; ζ = 1/2: 35 (×2), 52 (×2), 79 (×2), 85 (×2), 93 (×2), 106 (×2), 120 (×2), 128 (×2), 133 (×2), 144 (×2), 158 (×2), 169 (×2), 173 (×2), 182 (×2), 198 (×2), 211 (×2), 243 (×2), 265 (×2), 276 (×2), 284 (×2), 407 (×2), 529 (×2), 531 (×2), 550 (×2).", "Along (ζ, ζ, 0), ζ = 0: as above; ζ = 1/4*: 17, 49, 50, 61, 64, 72, 82, 87, 93, 96, 98, 110, 116, 122, 124, 131, 133, 138, 145, 150, 156, 160, 167, 170, 171, 174, 179, 184, 193, 196, 217, 221, 237, 238, 264, 265, 276, 280, 281, 282, 405, 407, 523, 524, 535, 539, 542, 547; ζ = 1/2: 41 (×2), 73 (×2), 83 (×2), 90 (×2), 92 (×2), 96 (×2), 129 (×2), 129 (×2), 134 (×2), 150 (×2), 152 (×2), 162 (×2), 167 (×2), 177 (×2), 190 (×2), 226 (×2), 243 (×2), 266 (×2), 271 (×2), 282 (×2), 406 (×2), 528 (×2), 530 (×2), 545 (×2).", "Along (0, 0, ζ), ζ = 0: as above; ζ = 1/4*: 7 (×2), 41 (×2), 49, 69 (×2), 93, 95 (×2), 96, 115, 116 (×2), 129, 130 (×2), 149, 150, 155 (×2), 160 (×2), 164, 169, 173, 197 (×2), 199 (×2), 213, 215, 226, 228, 266, 268, 278 (×2), 280 (×2), 404, 407, 521 (×2), 530, 541 (×2), 549; ζ = 1/2: 30 (×2), 34 (×2), 74 (×2), 85 (×2), 85 (×2), 120 (×2), 120 (×2), 128 (×2), 133 (×2), 154 (×2), 155 (×2), 162 (×2), 167 (×2), 197 (×2), 199 (×2), 218 (×2), 228 (×2), 270 (×2), 277 (×2), 280 (×2), 407 (×2), 527 (×2), 534 (×2), 549 (×2)."], "on_the_method": {"caveats": ["Stability: no mode is imaginary at the wavevectors that were calculated. Between them the interpolation dips to 5i cm⁻¹ in a few modes, which is probably its own error."]}}, "run_times": {"this_calculation": ["The learned potential PET-MAD, relaxation, and finite-displacement phonons in a supercell (256 atoms, 96 displacements): 74 s on 4 vCPUs (AMD EPYC).", "phonopy, phonon spectrum and thermal properties from given force constants (16 atoms): 1 s on 4 vCPUs (AMD EPYC).", "phonopy, phonon dispersion from given force constants (16 atoms): 1 s on 4 vCPUs (AMD EPYC).", "Together these used 5.1 vCPU-minutes."]}}